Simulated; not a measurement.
{"formula": "Rh2AuGa", "space_group": "P4/mmm", "property": "plasma frequency and Fermi velocity", "method": {"name": "r²SCAN", "program": "The DFT code and BoltzTraP2 26.3.1", "known_error": "In our tests on 28 metals, its plasma frequencies missed the measured ones by 13% in the median and were mostly too high, most of all in the magnets Fe and FeSn, at 1.7 and 2.6 times the measured."}, "notes": ["BoltzTraP2 interpolated the bands from 765 irreducible k-points. The sums over the Fermi surface are at 300 K, without spin–orbit coupling. The plasma frequency is Drude's, unscreened. All electrons are taken to have one mean free path λ, which isn't calculated. Correlations that make electrons heavier are left out."], "values": {"plasma_frequency_eV": 5.73, "rms_fermi_velocity_1e5_m_per_s": 5.2, "resistivity_times_mean_free_path_1e-16_ohm_m2": 8.4, "lowest_plasma_frequency_eV": 4.47, "highest_plasma_frequency_eV": 6.27, "resistivity_times_mean_free_path_along_best_axis_1e-16_ohm_m2": 6.96, "resistivity_times_mean_free_path_along_worst_axis_1e-16_ohm_m2": 14.3}, "structure": {"cell": {"a": 2.945, "c": 6.762}, "sites": [["Rh", "2g", 0, 0, 0.2843], ["Au", "1c", 0.5, 0.5, 0], ["Ga", "1d", 0.5, 0.5, 0.5]], "relaxed_in": "r²SCAN", "starting_structure": "a calculated one from the Alexandria database"}, "ground_state": {"method": "r²SCAN", "program": "dft", "energy_above_hull_meV_per_atom": 65, "magnetic_order": "none"}, "notes_on_the_results": {"notes": ["The plasma frequency is 6.27 eV in the ab plane and 4.47 along c, with a root mean square of 5.73. On their own k-mesh, these sums have 0.68 states per eV and atom at the Fermi level.", "The resistivity times λ is 6.96 × 10⁻¹⁶ Ω m² in the ab plane and 14.3 along c, with a harmonic mean of 8.40."]}, "run_times": {"this_property": ["r²SCAN single point with band energies, 5 runs (4 atoms, 726 k-points): from 6 s (bands at 126 k-points) to 12 s (bands at 765 k-points) on 4 vCPUs, summing to 45 s.", "BoltzTraP2, band interpolation and Boltzmann transport, 3 runs (4 atoms, 6 bands): from 10 s (126 irreducible k-points) to 11 s (765 irreducible k-points) on 4 vCPUs (AMD EPYC), summing to 31 s.", "Together these used 5.1 vCPU-minutes."]}}